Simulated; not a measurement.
{"formula": "SrZn2", "space_group": "Imma", "property": "Raman spectrum", "method": {"name": "harmonic modes at Γ, from force constants by perturbation theory in r²SCAN", "program": "The DFT code, with our own scripts for the modes and their symmetries", "known_error": "In our tests on 8 metals, half of 23 measured Raman lines were met within 2.1%, but three were 13 to 15% off."}, "notes": ["The lines' areas aren't calculated.", "The k-points can move a metal's low modes far: in our tests a denser mesh raised one by half in one metal, and made a large imaginary one real in another."], "caution": "Some of these results are doubtful; see the notes after them.", "structure": {"cell": {"a": 4.753, "b": 7.712, "c": 7.637}, "sites": [["Sr", "4e", 0, 0.25, 0.0548], ["Zn", "8h", 0, 0.0703, 0.6624]], "relaxed_in": "r²SCAN", "starting_structure": "a measured one from the Crystallography Open Database"}, "values": {"lines_allowed_by_symmetry": 9, "strongest_line_cm-1": null, "strongest_line_percent_of_area": null, "strongest_line_efficiency_1e-9_per_cm_per_sr": null, "total_efficiency_1e-9_per_cm_per_sr": null, "lines": [{"frequency_cm-1": 75, "symmetry": "B3g", "kinetic_energy_and_motion": "Zn 62%, Sr 38%"}, {"frequency_cm-1": 75, "symmetry": "Ag", "kinetic_energy_and_motion": "Zn 62%, Sr 38%"}, {"frequency_cm-1": 96, "symmetry": "B2g", "kinetic_energy_and_motion": "Sr 69%, Zn 31%"}, {"frequency_cm-1": 101, "symmetry": "B1g", "kinetic_energy_and_motion": "Zn 100%"}, {"frequency_cm-1": 103, "symmetry": "B3g", "kinetic_energy_and_motion": "Zn 91%"}, {"frequency_cm-1": 131, "symmetry": "Ag", "kinetic_energy_and_motion": "Zn 98%"}, {"frequency_cm-1": 141, "symmetry": "Ag", "kinetic_energy_and_motion": "Sr 60%, Zn 40%"}, {"frequency_cm-1": 148, "symmetry": "B3g", "kinetic_energy_and_motion": "Sr 53%, Zn 47%"}, {"frequency_cm-1": 148, "symmetry": "B2g", "kinetic_energy_and_motion": "Zn 69%, Sr 31%"}], "optical_modes_by_where_symmetry_allows_them": {"Raman": "3Ag + B1g + 2B2g + 3B3g", "infrared": "2B1u + 2B2u + B3u", "neither Raman nor infrared": "Au"}}, "ground_state": {"method": "r²SCAN", "program": "dft", "energy_above_hull_meV_per_atom": 0, "magnetic_order": "none"}, "notes_on_the_results": {"notes": ["In r²SCAN the crystal has no gap, so any laser would be in resonance.", "A separate calculation of its harmonic spectrum, by frozen waves, found no imaginary mode at its own wavevectors."]}, "run_times": {"this_property": ["r²SCAN DFPT Γ-point phonons with their ground state (6 atoms, 768 k-points): 4.5 min on 16 vCPUs (AMD EPYC)."]}}